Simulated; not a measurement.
{"formula": "NaSrI3", "space_group": "P-6", "property": "refractive index and optical absorption", "method": {"name": "r²SCAN+rVV10 by independent particles, moved to HSE06's gap, without excitons, local fields, phonons or spin–orbit coupling", "program": "dft", "known_error": "In our tests on 54 crystals with direct gaps over 1.2 eV, it missed the refractive index measured below the gap by 3% on average, while Abbe numbers were about a quarter too high, and absorption near the edge was often only half the measured."}, "notes": ["If p, d or f levels of I form a band edge, spin–orbit coupling mixes them, which can shrink the spread between polarisations.", "The onsets rest on HSE06's gap, which is too narrow in such halides, and leave out excitons, which lower a real edge and so take back part of that error. In our tests on five, that gap lay from 1.5 eV under the measured edge of absorption to 0.3 above it.", "The remaining notes are on the crystal's structure and ground state.", "The gap of a halide in r²SCAN+rVV10 is typically 25 to 35% too narrow, by our tests.", "With spin–orbit coupling a gap in r²SCAN+rVV10 is usually too narrow, so it needn't be nearer the real one than the gap without."], "caution": "Some of these results are doubtful; see the notes after them.", "structure": {"cell": {"a": 7.636, "c": 4.225}, "sites": [["Na", "1a", 0, 0, 0], ["Sr", "1c", "1/3", "2/3", 0], ["I", "3k", 0.0096, 0.3307, 0.5]], "relaxed_in": "r²SCAN+rVV10", "starting_structure": "a calculated one from the Alexandria database"}, "values": {"refractive_index_at_long_wavelengths": 1.83, "electronic_permittivity": 3.35, "refractive_index_at_589_nm": 1.88, "refractive_index_at_589_nm_by_polarisation": {"across c": 1.86, "along c": 1.93}, "birefringence_at_long_wavelengths": 0.063, "birefringence_at_589_nm": 0.072, "abbe_number": 24, "onset_of_direct_absorption_at_1_per_μm_eV": 4.76, "onset_above_band_gap_eV": 0.25, "onset_of_direct_absorption_at_10_per_μm_eV": 4.9, "direct_absorption_at_589_nm_per_μm": 0, "efficiency_of_an_ideal_solar_cell_0.5_μm_thick_by_direct_absorption_percent": 0.0}, "ground_state": {"method": "r²SCAN+rVV10", "program": "dft", "energy_above_hull_meV_per_atom": 104, "magnetic_order": "none"}, "notes_on_the_results": {"notes": ["Every transition is moved up by 0.58 eV, which makes the least direct gap 4.76 eV, as in HSE06. The band gap in HSE06 is 4.51 eV, and without phonons nothing is absorbed between the two.", "The transition across r²SCAN+rVV10's least direct gap, at K, is allowed: its Kane energy 2|p|²/m is 1.72 eV, as a mean over polarisations (0.00 across c and 5.2 along c).", "Some polarisation reaches 1 per μm at 4.76 eV, and at 4.89 eV all of them do, a spread of 0.13 eV. By axis, it is first reached at 4.89 eV across c and 4.76 eV along c.", "Up to 12 eV, the mean ε₂, smoothed by 0.1 eV, has a peak of 7.6 at 7.3 eV.", "Spin–orbit coupling, which is left out, narrows the least direct gap by 0.33 eV, and may move the onsets by as much.", "The remaining notes are on the crystal's structure and ground state.", "The crystal's relaxation moved far from the starting structure.", "Another structure of this formula, one built by analogy with a form of KSrI₃, in space group Cmcm, lies 63 meV per atom below the crystal."]}, "run_times": {"this_property": ["HSE06 single point with band energies (5 atoms, 45 k-points, bands at 4 k-points): 9 s on 16 vCPUs (AMD EPYC).", "r²SCAN+rVV10 single point with independent-particle optics (5 atoms, 112 k-points, 76 bands, k·p interpolation between the k-points): 41 s on 4 vCPUs (Intel Xeon).", "r²SCAN+rVV10 single point with independent-particle optics (5 atoms, 112 k-points, 1 k-point for the optics, 22 empty bands): 21 s on 4 vCPUs (Intel Xeon).", "Together these used 6.5 vCPU-minutes."]}}